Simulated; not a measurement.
{"formula": "VW2Mo3", "space_group": "Cmmm", "property": "electric field gradients and quadrupole couplings", "method": {"name": "r²SCAN", "program": "dft", "known_error": "In our tests on 74 crystals, 83 quadrupole couplings of various elements lay typically 10% from the measured ones, and within 25% four times in five, though small ones can be far off."}, "notes": ["The gradients are for atoms at rest. Vzz is the tensor's principal value of largest size. A coupling is the size of eQVzz/h, for the isotope's tabulated quadrupole moment Q (Stone, IAEA, INDC(NDS)-0833, 2021). A site's number counts its element's sites in the structure's order.", "Spin–orbit coupling is left out, which can move the gradients at and beside W. In our tests it moved some heavy elements' by next to nothing, and Bi's in Bi₂Se₃ by over half.", "We haven't compared a gradient at W with measurement, so the known error doesn't cover it."], "caution": "Some of these results are doubtful; see the notes after them.", "structure": {"cell": {"a": 4.429, "b": 9.386, "c": 4.421}, "sites": [["V", "2a", 0, 0, 0], ["W", "4i", 0, 0.3337, 0], ["Mo", "2c", 0.5, 0, 0.5], ["Mo", "4j", 0, 0.1653, 0.5]], "relaxed_in": "r²SCAN", "starting_structure": "a calculated one from the Alexandria database"}, "values": {"sites": {"V": {"Vzz_1e21_V_per_m2": 0.84, "asymmetry": 0.75, "Vzz_axis": "along c", "isotope": "51V", "quadrupole_coupling_size_MHz": 1.06, "highest_NQR_line_MHz": 0.214}, "W": {"Vzz_1e21_V_per_m2": 2.07, "asymmetry": 0.43}, "Mo1": {"Vzz_1e21_V_per_m2": -1.92, "asymmetry": 0.16, "isotope": "95Mo", "quadrupole_coupling_size_MHz": 1.02, "highest_NQR_line_MHz": 0.305}, "Mo2": {"Vzz_1e21_V_per_m2": -0.69, "asymmetry": 0.17, "isotope": "95Mo", "quadrupole_coupling_size_MHz": 0.366, "highest_NQR_line_MHz": 0.109}}}, "ground_state": {"method": "r²SCAN", "program": "dft", "energy_above_hull_meV_per_atom": 8, "magnetic_order": "none"}, "notes_on_the_results": {"notes": ["By Löwdin's projections, V's d orbitals hold 3.88 electrons, and dxy + dx²−y² − (dxz + dyz)/2 − dz² is +0.03, with z along the axis of Vzz. These counts move charge from anions to cations, so they compare only between sites with like neighbours, and to about 0.03 electron. A positive imbalance makes Vzz more positive, but uneven p orbitals, which aren't counted, often outweigh it.", "At W, Mo1 and Mo2, a coarser mesh of k-points may change the gradient by up to a quarter, or by 0.04 × 10²¹ V/m² where it is small."]}, "run_times": {"this_property": ["r²SCAN single point with electric field gradients (6 atoms, 4,500 k-points): 17 s on 16 vCPUs (AMD EPYC).", "r²SCAN single point with electric field gradients (6 atoms, 2,000 k-points): 32 s on 4 vCPUs (AMD EPYC).", "r²SCAN single point (6 atoms, 972 k-points): 24 s on 4 vCPUs (AMD EPYC).", "Together these used 8.3 vCPU-minutes."]}}